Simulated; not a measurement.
{"material": "amorphous Si₂N₂O", "defect": "Re in place of Si", "method": "These results are calculated by density functional theory, in the hybrid HSE06 unless a key names another functional. The film is modelled by 6 periodic cells, with no surface, which were chosen from 32 for a low energy, a wide gap and few dangling bonds. First the learned potential PET-MAD-S 1.6 quenched 1 from the melt at about 60 K/ps, with springs to keep hot anions from pairing; learned NEP potentials quenched 5 from the melt at about 4 K/ps and a chosen density, with springs against gas molecules, and the learned PET-MAD-S 1.6 annealed those. r²SCAN then aged each by keeping whichever of over 100 local disturbances lowered it, and r²SCAN+rVV10 relaxed it to zero stress. Plain r²SCAN then relaxed its atoms once more. Each site is a random Si atom of a cell. The film only relaxes about the defect, and isn't melted or annealed with it, so an impurity that was there during growth may be bonded otherwise. Our plane-wave PAW DFT code relaxed each charge at fixed volume and spin, first in r²SCAN (500 eV) from distorted starts and from the neighbouring charges' structures, and then in HSE06 (450 eV) from the best of those, at the k-point (¼, ¼, ¼), with Γ too for the band edges. Spin–orbit coupling and zero-point motion are left out. Charged cells have Kumagai and Oba's correction, and vertical levels that of Gake et al., both in our own code, with the film's dielectric constants from perturbation theory in r²SCAN, at Γ in one to three of its cells.", "known_error": "In our tests, mostly on vacancies, H and main-group guests in oxides and nitrides, a site's thermodynamic level in HSE06 moved by 0.05 eV in VASP at the same structures (root mean square), by 0.2 in a cell four times as large, and by 0.2 with 60% more starts, which moved a mean of six sites by 0.1. Most hardly moved, and a few by 1 eV or more. Those starts moved HSE06's vertical levels by 0.4 eV, and formation energies in both HSE06 and r²SCAN by 0.2, apart from two sites in Si₃N₄. Where we compared them, HSE06's gaps of such cells lay from about 1.5 eV under measured ones (SiO₂ and AlN) to about 1 over (Nb₂O₅), so whether a level near an edge is in a real film's gap isn't settled.", "check_against_measurements": "We found no measured level of an identified defect in an amorphous nitride. In HSE06, eleven vertical levels in amorphous oxides were 0.9 eV from measured absorption, photoemission and detrapping energies (root mean square), which misses our bar of 0.6, though an absorption also has the attraction that these leave out. The error in a change was 1.2 eV, against 2.1 for predicting none. HSE06's thermodynamic levels in two silicate glasses failed against redox potentials in melts: under 80% of pairs were in order, and changes were worse than predicting none. A melt compensates each charge and these cells don't, and the errors follow the defect's charge, by about 1 eV for each unit.", "definitions": "A level is the Fermi level at which two relaxed charges are equal in energy, whatever barrier lies between them. A vertical level keeps the atoms of its first charge, and has no attraction between electron and hole. Each method's edges are its own highest filled and lowest empty levels of the same cell with nothing added. They can be tail states, and they and the film's own traps can lie on the miscoordinated atoms that a fast quench leaves. U is the level at which a charge gains an electron less that at which it loses one. It is given only at sites where every carrier is on or beside the defect, and the spin on the Re changes in both steps with no bond between anions made or broken, so its mean needn't be the difference of the mean levels. A carrier counts as spread if under about half of it lies in a sphere of 15 atoms' volume. So small a cell can't hold a shallow, hydrogen-like state. A state with no unpaired electron is spin-restricted. Each method has its own state of each charge, which is the lowest that it found, except that one with a spread carrier has to be 0.7 eV lower to count, and one with a carrier trapped elsewhere 0.5 eV. Charges that weren't tried can be lower, as the film itself can trap further carriers. A bond is any contact within 0.45 Å of the covalent radii's sum that no third atom bridges at over 80°. Formation energies have the Fermi level at the method's own valence edge, and exchange atoms with hcp Re and Si. They leave out what the glass itself gained, where undoing the defect shows a gain. If the Re held all the change, its formal valence would be the charge plus 4. An atom's spin or share is that in its Voronoi cell.", "charges_tried": ["+2", "+1", "0", "−1"], "charges_left_out_as_too_large_for_the_cell": ["+3"], "site": "5 of 6", "place_angstrom": [10.39, 7.86, 6.36], "bonds_of_the_Si_that_was_there_in_r2scan": "O at 1.63, O at 1.66, N at 1.68, N at 1.74 Å", "the_host_cells_atoms_by_number_of_bonds_in_r2scan": {"N": {"2": 1, "3": 41, "4": 2}, "O": {"2": 22}, "Si": {"4": 43, "5": 1}}, "structure_before_relaxing_made_from_the_r2scan_host": {"lattice_angstrom": [[11.337, 0.254, -0.166], [0.25, 10.984, -0.148], [-0.163, -0.148, 10.613]], "positions_angstrom": {"N1": [8.77, 9.13, 2.86], "N2": [8.17, 6.69, 4.06], "N3": [2.21, 6.44, 2.21], "N4": [10.74, 3.15, 1.56], "N5": [10.92, 9.67, 0.27], "N6": [0.51, 2.91, 10.1], "N7": [9.17, 7.46, 9.51], "N8": [11.46, 5.09, 3.51], "N9": [9.17, 4.62, 10.14], "N10": [5.64, 9.97, 2.73], "N11": [2.77, 4.83, 10.33], "N12": [8.68, 7.69, 6.68], "N13": [3.48, 1.18, 2.65], "N14": [6.34, 8.63, 5.38], "N15": [10.79, 10.63, 2.88], "N16": [7.32, 0.22, 6.13], "N17": [9.13, 4.55, 5.44], "N18": [8.39, 0.29, 0.86], "N19": [7.36, 4.24, 8.06], "N20": [2.13, 9.41, 2.17], "N21": [6.39, 2.25, 1.66], "N22": [6.63, 4.73, 0.22], "N23": [3.69, 10.61, 0.24], "N24": [2.83, 3.4, 8.26], "N25": [6.66, 5.74, 5.85], "N26": [4.66, 9.15, 8.93], "N27": [-0.02, 8.02, 7.86], "N28": [7.24, 9.33, 8.19], "N29": [7.6, 2.59, 5.81], "N30": [10.2, 1.32, 5.37], "N31": [10.31, 1.21, 9.96], "N32": [4.44, 4.2, 2.03], "N33": [9.78, 2.94, 7.61], "N34": [3.45, 2.3, 0.21], "N35": [5.73, 0.41, 10.11], "N36": [-0.3, 5.66, 1.09], "N37": [4.19, 8.08, 0.94], "N38": [4.15, 10.43, 4.59], "N39": [1.0, 0.55, 1.45], "N40": [5.65, 1.64, 4.31], "N41": [7.08, 4.03, 3.27], "N42": [8.21, 1.09, 3.54], "N43": [3.41, 0.74, 8.56], "N44": [2.04, 3.66, 2.07], "O45": [8.64, 6.83, 1.38], "O46": [0.62, 1.98, 3.82], "O47": [2.84, 9.79, 6.75], "O48": [6.75, 6.8, 8.35], "O49": [4.02, 7.91, 3.65], "O50": [6.67, 9.06, 0.22], "O51": [5.06, 2.29, 6.97], "O52": [0.52, 1.46, 7.72], "O53": [2.27, 8.54, 9.3], "O54": [2.73, 1.44, 6.12], "O55": [5.36, 10.58, 6.89], "O56": [0.43, 7.13, 10.02], "O57": [11.25, 7.84, 2.88], "O58": [0.29, 3.57, 5.98], "O59": [11.05, 6.5, 5.73], "O60": [10.46, 8.98, 5.14], "O61": [1.41, 10.69, 4.75], "O62": [4.72, 5.31, 7.98], "O63": [9.66, 9.9, 8.8], "O64": [2.25, 6.2, 8.05], "O65": [7.69, 2.3, 9.94], "O66": [6.42, 7.59, 2.35], "Si67": [3.5, 2.73, 1.89], "Si68": [8.01, 7.57, 2.63], "Si69": [0.58, 3.35, 2.93], "Si70": [7.11, 1.43, 0.35], "Si71": [10.76, 5.04, 5.11], "Si72": [2.3, 3.22, 9.9], "Si73": [8.93, 10.81, 2.35], "Si74": [6.29, 5.47, 7.53], "Si75": [9.74, 10.73, 10.17], "Si76": [7.59, 3.95, 9.79], "Si77": [2.58, -0.01, 1.77], "Si78": [4.69, 0.44, 3.59], "Si79": [3.08, 7.94, 2.29], "Si80": [6.16, 4.05, 1.64], "Si81": [10.33, 8.99, 3.55], "Si82": [6.17, 1.63, 5.98], "Si83": [8.44, 3.68, 6.85], "Si84": [0.15, 1.75, 0.7], "Si85": [1.32, 7.36, 8.69], "Si86": [10.75, 4.36, 0.34], "Si87": [8.49, 1.17, 5.27], "Si88": [0.49, 6.15, 2.53], "Si89": [9.52, 6.41, 0.11], "Si90": [6.78, 9.85, 6.6], "Si91": [10.94, 2.48, 6.42], "Si92": [6.19, 9.74, 9.46], "Si93": [2.82, 10.85, 5.51], "Si94": [10.83, 2.22, 8.73], "Si95": [7.42, 7.27, 5.51], "Si96": [6.92, 2.29, 3.3], "Si97": [4.01, 0.77, 10.15], "Si98": [7.69, 5.04, 4.53], "Si99": [-0.05, 0.58, 4.32], "Si100": [3.54, 8.89, 10.19], "Si101": [3.5, 2.04, 7.45], "Si102": [8.02, 7.8, 8.29], "Si103": [5.09, 9.05, 4.19], "Si104": [0.59, 9.96, 1.65], "Si105": [10.56, 8.5, 9.36], "Si106": [3.0, 5.06, 1.48], "Si107": [4.04, 10.19, 7.76], "Si108": [3.27, 5.05, 8.63], "Si109": [5.71, 8.76, 1.49], "Re110": [10.39, 7.86, 6.36]}}, "gap_in_hse06_ev": 4.71, "gap_in_r2scan_ev": 3.81, "levels": [{"charges": "+2/+1", "above_valence_edge_in_hse06_ev": 0.4, "below_conduction_edge_in_hse06_ev": 4.31, "above_valence_edge_in_r2scan_ev": -0.07}, {"charges": "+1/0", "above_valence_edge_in_hse06_ev": 1.94, "below_conduction_edge_in_hse06_ev": 2.77, "above_valence_edge_in_r2scan_ev": 1.3}, {"charges": "0/−1", "above_valence_edge_in_hse06_ev": 2.65, "below_conduction_edge_in_hse06_ev": 2.06, "above_valence_edge_in_r2scan_ev": 2.06}], "vertical_levels": [{"from_charge": "+2", "to_charge": "+1", "above_valence_edge_in_hse06_ev": 1.38, "below_conduction_edge_in_hse06_ev": 3.33}, {"from_charge": "+1", "to_charge": "+2", "above_valence_edge_in_hse06_ev": -0.54, "below_conduction_edge_in_hse06_ev": 5.25, "notes_on_hse06": ["Here it lies within the valence band."]}, {"from_charge": "+1", "to_charge": "0", "above_valence_edge_in_hse06_ev": 3.11, "below_conduction_edge_in_hse06_ev": 1.61}, {"from_charge": "0", "to_charge": "+1", "above_valence_edge_in_hse06_ev": 0.43, "below_conduction_edge_in_hse06_ev": 4.28}, {"from_charge": "0", "to_charge": "−1", "above_valence_edge_in_hse06_ev": 3.95, "below_conduction_edge_in_hse06_ev": 0.76}, {"from_charge": "−1", "to_charge": "0", "above_valence_edge_in_hse06_ev": 1.5, "below_conduction_edge_in_hse06_ev": 3.21}], "u_by_charge_in_hse06_ev": {"+1": 1.54, "0": 0.71}, "states_in_hse06": [{"charge": "+2", "unpaired_electrons": 1, "carriers": "on or beside the defect", "lowest_of_the_charges_tried_at_fermi_levels": "below 0.40 eV", "formation_energy_in_r2scan_ev": 4.94, "correction_included_in_hse06_ev": 1.39, "bonds_of_the_added_Re": "N at 1.72, O at 1.79, O at 1.84, N at 1.91 Å", "atoms_with_most_spin": [{"atom": "Re110", "spin": 0.67}], "unpaired_electrons_tried_in_either_method": [1], "starts": {"HSE06": 1, "r²SCAN": 16}, "largest_force_ev_per_angstrom": 0.014, "relaxed_positions_of_atoms_that_moved_over_0.15_angstrom": {"N7": [8.98, 7.45, 9.74], "N27": [0.58, 8.18, 7.21], "O45": [8.66, 6.62, 1.59], "O53": [2.16, 8.52, 9.55], "O56": [0.14, 7.1, 9.41], "O58": [0.3, 3.41, 5.9], "O59": [11.15, 6.22, 5.88], "O60": [10.24, 9.2, 5.02], "O63": [9.82, 9.73, 8.83], "Si71": [10.76, 4.85, 5.04], "Si81": [10.3, 9.02, 3.41], "Si85": [1.45, 7.49, 8.55], "Si89": [9.4, 6.29, 0.23], "Si105": [10.37, 8.42, 9.71], "Re110": [10.51, 7.86, 6.25]}}, {"charge": "+1", "unpaired_electrons": 0, "carriers": "on or beside the defect", "lowest_of_the_charges_tried_at_fermi_levels": "above 0.40 eV and below 1.94 eV", "formation_energy_in_r2scan_ev": 4.87, "correction_included_in_hse06_ev": 0.42, "bonds_of_the_added_Re": "N at 1.73, O at 1.82, O at 1.89, N at 1.98 Å", "other_minima": [{"uncorrected_energy_over_this_in_hse06_ev": 0.39, "unpaired_electrons": 2}], "unpaired_electrons_tried_in_either_method": [0, 2], "starts": {"HSE06": 2, "r²SCAN": 13}, "largest_force_ev_per_angstrom": 0.055, "relaxed_positions_of_atoms_that_moved_over_0.15_angstrom": {"N7": [9.02, 7.46, 9.66], "N27": [0.74, 8.15, 7.06], "O45": [8.64, 6.66, 1.51], "O53": [2.19, 8.56, 9.49], "O56": [0.2, 7.15, 9.36], "O58": [0.3, 3.38, 5.88], "O59": [11.08, 6.12, 6.08], "O60": [10.18, 9.28, 5.07], "O63": [9.83, 9.8, 8.79], "O64": [2.44, 6.3, 8.07], "Si71": [10.76, 4.87, 5.09], "Si85": [1.5, 7.53, 8.46], "Si105": [10.4, 8.46, 9.61], "Re110": [10.56, 7.85, 6.26]}}, {"charge": "0", "unpaired_electrons": 1, "carriers": "on or beside the defect", "lowest_of_the_charges_tried_at_fermi_levels": "above 1.94 eV and below 2.65 eV", "formation_energy_in_r2scan_ev": 6.17, "bonds_of_the_added_Re": "N at 1.73, O at 1.88, O at 1.97, N at 2.07 Å", "atoms_with_most_spin": [{"atom": "Re110", "spin": 0.8}, {"atom": "O59", "spin": 0.11, "from_the_added_atom_angstrom": 1.9, "bonds": "Si at 1.59, Re at 1.88 Å"}], "other_minima": [{"uncorrected_energy_over_this_in_hse06_ev": 0.45, "unpaired_electrons": 3}, {"uncorrected_energy_over_this_in_hse06_ev": 1.77, "unpaired_electrons": 3, "carriers": "some trapped elsewhere in the film"}], "unpaired_electrons_tried_in_either_method": [1, 3], "starts": {"HSE06": 5, "r²SCAN": 14}, "largest_force_ev_per_angstrom": 0.03, "relaxed_positions_of_atoms_that_moved_over_0.15_angstrom": {"N7": [9.0, 7.47, 9.67], "N27": [0.74, 8.28, 6.91], "N36": [-0.26, 5.76, 0.97], "O45": [8.64, 6.63, 1.51], "O53": [2.18, 8.52, 9.42], "O56": [0.13, 7.21, 9.18], "O59": [10.97, 6.28, 5.96], "O60": [9.8, 9.7, 5.16], "O63": [9.8, 9.81, 8.81], "O64": [2.37, 6.29, 7.99], "Si81": [10.29, 8.98, 3.73], "Si85": [1.45, 7.57, 8.32], "Si105": [10.37, 8.47, 9.62], "Re110": [10.55, 8.11, 6.05]}}, {"charge": "−1", "unpaired_electrons": 0, "carriers": "on or beside the defect", "lowest_of_the_charges_tried_at_fermi_levels": "above 2.65 eV", "formation_energy_in_r2scan_ev": 8.23, "correction_included_in_hse06_ev": 0.04, "bonds_of_the_added_Re": "N at 1.74, O at 1.95, N at 2.09, O at 2.19, Si at 2.38 Å", "other_minima": [{"uncorrected_energy_over_this_in_hse06_ev": 0.05, "unpaired_electrons": 2}], "unpaired_electrons_tried_in_either_method": [0, 2, 4], "starts": {"HSE06": 2, "r²SCAN": 20}, "largest_force_ev_per_angstrom": 0.024, "relaxed_positions_of_atoms_that_moved_over_0.15_angstrom": {"N7": [9.0, 7.48, 9.66], "N27": [0.74, 8.28, 6.8], "N29": [7.65, 2.46, 5.71], "N36": [-0.26, 5.78, 0.95], "N42": [8.19, 0.93, 3.56], "O45": [8.62, 6.62, 1.49], "O56": [0.09, 7.25, 9.09], "O57": [11.29, 8.01, 2.75], "O59": [10.87, 6.33, 6.06], "O60": [9.58, 10.02, 5.1], "O64": [2.36, 6.28, 7.96], "Si81": [10.29, 9.05, 3.77], "Si85": [1.43, 7.58, 8.24], "Si87": [8.6, 0.69, 5.28], "Si96": [7.01, 2.24, 3.42], "Si105": [10.36, 8.49, 9.59], "Re110": [10.5, 8.24, 5.99]}}]}